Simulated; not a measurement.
{"formula": "C4H12Cl4N2Pt", "space_group": "Cmce", "property": "refractive index and optical absorption", "method": {"name": "r²SCAN+rVV10 by independent particles, moved to HSE06's gap, without excitons, local fields, phonons or spin–orbit coupling", "program": "dft", "known_error": "In our tests on three crystals of molecules or rare-gas atoms the refractive index was 6 to 9% too high, partly because their relaxed cells are denser than the measured ones."}, "notes": ["If p, d or f levels of Pt form a band edge, spin–orbit coupling mixes them, which can brighten a weak or forbidden transition, though not one that parity forbids, and can shrink the spread between polarisations.", "If this gap lies between the filled and the empty d levels of Pt, excitations within that shell can absorb light far below it.", "The onsets rest on HSE06's gap, which is too narrow in such crystals, and leave out excitons, which lower a real edge and so take back much of that error, or reverse it. In our two tests, that gap lay 0.3 and 0.4 eV above the measured edge of absorption.", "The remaining notes are on the crystal's structure and ground state.", "In a crystal of molecules, the gap in r²SCAN+rVV10 was typically 35 to 45% narrower than by G₀W₀ in our tests.", "With spin–orbit coupling a gap in r²SCAN+rVV10 is usually too narrow, so it needn't be nearer the real one than the gap without."], "caution": "Some of these results are doubtful; see the notes after them.", "values": {"refractive_index_at_long_wavelengths": 1.76, "electronic_permittivity": 3.09, "refractive_index_at_589_nm": 1.79, "refractive_index_at_589_nm_by_polarisation": {"along a": 1.84, "along b": 1.69, "along c": 1.83}, "birefringence_at_long_wavelengths": 0.133, "birefringence_at_589_nm": 0.149, "abbe_number": 35, "onset_of_direct_absorption_at_1_per_μm_eV": 5.06, "onset_above_band_gap_eV": 1.37, "onset_of_direct_absorption_at_10_per_μm_eV": 5.3, "direct_absorption_at_589_nm_per_μm": 0, "efficiency_of_an_ideal_solar_cell_0.5_μm_thick_by_direct_absorption_percent": 0.0}, "structure": {"cell": {"a": 12.005, "b": 8.531, "c": 10.134}, "sites": [["N", "8f", 0, 0.1175, 0.4001], ["H", "8f", 0, 0.0528, 0.3138], ["H", "8f", 0, 0.2341, 0.3732], ["H", "16g", 0.1046, 0.1659, 0.5604], ["H", "16g", 0.1749, 0.1062, 0.4146], ["Pt", "4a", 0, 0, 0], ["C", "16g", 0.1031, 0.0842, 0.4774], ["Cl", "16g", 0.1347, 0.0484, 0.8429]], "relaxed_in": "r²SCAN+rVV10", "starting_structure": "a measured one from the Crystallography Open Database"}, "ground_state": {"method": "r²SCAN+rVV10", "program": "dft", "energy_above_hull_meV_per_atom": 103, "magnetic_order": "none"}, "notes_on_the_results": {"notes": ["Every transition is moved up by 1.23 eV, which makes the least direct gap 3.70 eV, as in HSE06. That is also its band gap, to within 0.02 eV.", "The transition across r²SCAN+rVV10's least direct gap, at Γ, is forbidden or nearly so: its Kane energy 2|p|²/m is under 0.01 eV. The first transition at that point whose mean Kane energy is 1 eV or more lies 1.46 eV higher.", "Direct absorption that is under 1 per μm, but can still matter in a thick piece, begins at the least direct gap of 3.70 eV.", "Some polarisation reaches 1 per μm at 4.16 eV, but from 4.54 to 4.97 eV none does, and only at 5.60 eV do they all. By axis, it is first reached at 4.29 eV along a, 5.60 eV along b and 4.16 eV along c. In between, the strongest absorption falls back to 0.45 per μm, at 4.90 eV.", "Up to 11 eV, the mean ε₂, smoothed by 0.1 eV, has peaks of 2.4 at 5.6 eV, 3.9 at 6.8 eV and 1.5 at 8.7 eV.", "Spin–orbit coupling, which is left out, narrows the least direct gap by 0.21 eV, and may move the onsets by as much.", "A weaker band lies below the main absorption, and the onset at 1 per μm may be either's."]}, "run_times": {"this_property": ["HSE06 single point with band energies (46 atoms, 3×3×3 k-mesh, bands at 9 k-points): 29 s on 16 vCPUs (AMD EPYC).", "r²SCAN+rVV10 single point with independent-particle optics (46 atoms, 45 k-points, 214 bands, k·p interpolation between the k-points): 38 s on 16 vCPUs (AMD EPYC).", "r²SCAN+rVV10 single point with independent-particle optics (46 atoms, 45 k-points, 1 k-point for the optics, 72 empty bands): 12 s on 16 vCPUs (AMD EPYC).", "Together these used 21 vCPU-minutes."]}}